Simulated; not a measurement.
{"material": "ZrGa on Si(110)", "family": "metallic compounds on silicon and germanium", "design": {"semiconductor": "Si", "face": "(110)", "contact": "ZrGa"}, "name": "ZrGa on Si(110)", "semiconductor": "Si", "semiconductor_face": "(110)", "contact": "ZrGa", "contact_structure": "relaxed from COD 1522708", "contact_space_group": "I4_1/amd", "spin": "none, so any magnetic order is left out", "terminating_element": null, "segregated_element": null, "method": "Periodic cells of alternating semiconductor and contact, each with two interfaces and its own orientation of the contact, which takes the strain. The learned potential PET-MAD chose each cell's endings and arrangement. Our DFT code then relaxed all but the semiconductor's middle in r²SCAN (PAW, 480 eV). A barrier joins r²SCAN's Fermi level to the bulk's HSE06 band edges through the electrostatic potential in that middle, with spin–orbit coupling in the valence edge. It and the interface energy are means of the cell's two interfaces. The interface energy is against the bulk semiconductor and the strained contact, whose strain energy is the learned potential's, at the chemical potentials given, and against the pure element for any added atoms. A relaxation has settled once its forces are under 0.12 eV/Å and the next step promises under 0.03 eV, or once they are under 0.35 eV/Å and two steps have gained under 0.03 eV.", "check_against_measurements": {"summary": "This method failed its comparison with measurements on such contacts. Against published barriers of 12 compound contacts on Si and Ge, half of them sputtered nitrides and most with one reading, it was 0.30 eV off (root mean square). The difference between two contacts was 0.36 eV off, which is worse than the 0.26 eV of predicting none, and had the right sign in only 7 of 18 pairs that differ by 0.2 eV or more. Three of the nitrides, including the worst miss, had an amorphous layer at the interface, which the calculation lacks, but it fails without them too. SiGe and interface energies are unchecked. So these values are this method's, and aren't known to be a real contact's.", "properties": {}}, "notes": ["every interface is clean and at 0 K; the search lets the outer 3 to 4 Å of each crystal mix, which for a reactive metal can take up most or all of the contact, as that may be only 11 Å thick", "the search is short and can miss the lowest arrangement, and the barriers have no image lowering or band bending", "the k-mesh is shifted to leave out the zone's centre, so states at a band's very edge aren't sampled; a negative barrier means that the Fermi level lies in the band, and its size is rough", "VASP supplied the band edges' small steps from the k-mesh to the true extrema, and the spin–orbit shift"], "caution": "Some of these results are doubtful; see the notes after them.", "electron_barrier_eV": 0.24, "hole_barrier_eV": 0.88, "hse06_band_gap_eV": 1.12, "interface_energy_J_per_m2": 0.09, "values_are": "means over the cells", "cells_without_a_result": 0, "barrier_standard_error_eV": 0.08, "barrier_standard_error_is": "from the 0.14 eV by which such a contact's cells usually scatter", "chemical_potentials_against_the_elements_eV": {"Si": 0.0, "Zr": -0.73, "Ga": -0.73}, "cells": [{"contact_face": "(001)", "contact_strains_percent": [5.3, -0.7], "area_angstrom2": 62.8, "formula": "Ga24Si74Zr35", "electron_barrier_eV": 0.23, "hole_barrier_eV": 0.89, "interface_energy_J_per_m2": 0.07, "depth_of_the_deepest_atom_whose_bonding_differs_from_the_bulks_angstrom": 3.9, "k_mesh": [6, 2, 1], "largest_force_eV_per_angstrom": 0.053, "relaxation_settled": true, "thickest_mixed_layer_angstrom": 2.3, "contact_atoms": 59, "contact_atoms_over_3.6_angstrom_from_the_semiconductors": 40, "structure_from_the_learned_potential": {"lattice_angstrom": [[0.0, 5.44, 0.0], [-11.539, 0.0, 0.0], [5.188, -0.975, 41.582]], "species": ["Ga", "Ga", "Ga", "Ga", "Zr", "Zr", "Zr", "Zr", "Zr", "Zr", "Zr", "Zr", "Si", "Si", "Si", "Si", "Si", "Si", "Si", "Si", "Si", "Si", "Zr", "Si", "Si", "Si", "Si", "Si", "Si", "Si", "Si", "Si", "Si", "Si", "Si", "Si", "Si", "Si", "Si", "Si", "Si", "Si", "Si", "Si", "Si", "Si", "Si", "Si", "Si", "Si", "Si", "Si", "Si", "Si", "Si", "Si", "Si", "Si", "Si", "Si", "Si", "Si", "Si", "Si", "Si", "Si", "Si", "Si", "Si", "Si", "Si", "Si", "Si", "Si", "Si", "Si", "Si", "Si", "Zr", "Zr", "Si", "Si", "Si", "Si", "Si", "Si", "Si", "Si", "Si", "Zr", "Zr", "Zr", "Zr", "Zr", "Zr", "Zr", "Zr", "Ga", "Ga", "Ga", "Ga", "Ga", "Ga", "Ga", "Ga", "Zr", "Zr", "Zr", "Zr", "Zr", "Zr", "Zr", "Zr", "Ga", "Ga", "Ga", "Ga", "Ga", "Ga", "Ga", "Ga", "Zr", "Zr", "Zr", "Zr", "Zr", "Zr", "Zr", "Zr", "Ga", "Ga", "Ga", "Ga"], "cartesian_positions_angstrom": [[-4.16, 0.586, -14.868], [-1.262, 3.288, -14.851], [-9.929, 0.573, -14.812], [-7.039, 3.294, -14.798], [-7.048, 0.576, -14.306], [-9.922, 3.292, -14.175], [-1.293, 0.569, -14.222], [-4.14, 3.313, -14.146], [-4.196, 0.709, -12.076], [-1.344, 3.203, -12.055], [-9.788, 0.527, -11.932], [-7.048, 3.214, -11.841], [-6.959, 0.483, -11.763], [-10.007, 3.254, -11.487], [-1.267, 0.488, -11.555], [-4.126, 3.465, -11.397], [-11.449, 4.632, -10.098], [-2.604, 1.773, -9.926], [-8.654, 2.016, -9.845], [-6.015, 1.393, -9.679], [-7.843, 5.195, -9.691], [-4.104, 5.367, -9.572], [-11.466, 1.903, -9.478], [-5.794, 2.715, -7.71], [0.019, 4.155, -7.77], [-1.944, 2.725, -7.729], [-7.697, 4.104, -7.636], [-3.868, 4.08, -7.669], [-9.563, 2.724, -7.651], [-1.934, 1.369, -5.791], [-9.602, 1.349, -5.757], [-5.762, 1.376, -5.772], [-0.001, 0.013, -5.789], [-7.674, 0.028, -5.741], [-3.852, 0.009, -5.758], [0.0, 4.08, -3.846], [-7.693, 4.08, -3.846], [-3.846, 4.08, -3.846], [-9.616, 2.72, -3.846], [-5.77, 2.72, -3.846], [-1.923, 2.72, -3.846], [-9.616, 1.36, -1.923], [-5.77, 1.36, -1.923], [-1.923, 1.36, -1.923], [-7.693, 0.0, -1.923], [-3.846, 0.0, -1.923], [0.0, 0.0, -1.923], [-7.693, 4.08, 0.0], [-3.846, 4.08, 0.0], [0.0, 4.08, 0.0], [-5.77, 2.72, 0.0], [-1.923, 2.72, 0.0], [-9.616, 2.72, 0.0], [-5.77, 1.36, 1.923], [-1.923, 1.36, 1.923], [-9.616, 1.36, 1.923], [-3.846, 0.0, 1.923], [0.0, 0.0, 1.923], [-7.693, 0.0, 1.923], [-3.846, 4.08, 3.846], [0.0, 4.08, 3.846], [-7.693, 4.08, 3.846], [-1.923, 2.72, 3.846], [-9.616, 2.72, 3.846], [-5.77, 2.72, 3.846], [-1.932, 1.341, 5.789], [-9.655, 1.346, 5.797], [-5.766, 1.359, 5.707], [-0.016, -0.007, 5.761], [-7.704, 0.038, 5.743], [-3.858, -0.029, 5.791], [-5.675, 2.625, 7.662], [-3.805, 4.032, 7.726], [-9.733, 2.616, 7.794], [0.027, 4.093, 7.687], [-1.875, 2.626, 7.787], [-7.238, 4.468, 7.804], [-6.036, 0.714, 9.012], [-1.946, 4.949, 9.507], [-7.788, 2.536, 9.615], [-4.569, 4.804, 10.11], [-10.757, 4.898, 9.908], [-10.498, 2.086, 10.034], [-1.989, 2.198, 10.143], [-8.357, 5.277, 9.804], [-6.126, 3.618, 11.58], [-3.387, 0.916, 11.592], [-0.483, 3.599, 11.539], [-9.028, 1.113, 11.738], [-0.404, 0.876, 12.048], [-9.164, 3.802, 12.071], [-3.281, 3.618, 12.167], [-6.228, 0.937, 12.024], [-6.165, 3.69, 14.288], [-3.3, 0.926, 14.297], [-0.413, 3.655, 14.253], [-9.08, 0.961, 14.335], [-0.42, 0.941, 14.927], [-9.069, 3.68, 14.934], [-6.188, 0.968, 14.892], [-3.291, 3.656, 14.955], [-7.621, 5.044, 16.559], [-4.746, 2.308, 16.559], [-1.847, 5.021, 16.563], [-10.524, 2.318, 16.562], [-10.513, 5.034, 17.204], [-7.624, 2.321, 17.198], [-4.742, 5.031, 17.197], [-1.859, 2.3, 17.205], [-7.63, 5.034, 19.37], [-4.745, 2.311, 19.373], [-1.861, 5.03, 19.374], [-10.516, 2.313, 19.372], [-10.512, 5.034, 20.017], [-7.627, 2.316, 20.015], [-4.743, 5.032, 20.017], [-1.86, 2.312, 20.02], [-9.068, 3.673, 21.652], [-6.185, 0.953, 21.654], [-3.301, 3.672, 21.657], [-0.416, 0.95, 21.653], [-9.07, 0.954, 22.297], [-6.187, 3.674, 22.304], [-3.301, 0.952, 22.305], [-0.417, 3.671, 22.301], [-0.412, 0.956, 24.469], [-9.061, 3.68, 24.471], [-6.181, 0.95, 24.475], [-3.296, 3.675, 24.477], [-0.399, 3.664, 25.107], [-9.067, 0.966, 25.105], [-6.17, 3.674, 25.117], [-3.308, 0.966, 25.113]]}, "structure_relaxed_in_r2scan": {"lattice_angstrom": [[0.0, 5.44, 0.0], [-11.539, 0.0, 0.0], [5.18, -0.984, 41.545]], "species": ["Ga", "Ga", "Ga", "Ga", "Zr", "Zr", "Zr", "Zr", "Zr", "Zr", "Zr", "Zr", "Si", "Si", "Si", "Si", "Si", "Si", "Si", "Si", "Si", "Si", "Zr", "Si", "Si", "Si", "Si", "Si", "Si", "Si", "Si", "Si", "Si", "Si", "Si", "Si", "Si", "Si", "Si", "Si", "Si", "Si", "Si", "Si", "Si", "Si", "Si", "Si", "Si", "Si", "Si", "Si", "Si", "Si", "Si", "Si", "Si", "Si", "Si", "Si", "Si", "Si", "Si", "Si", "Si", "Si", "Si", "Si", "Si", "Si", "Si", "Si", "Si", "Si", "Si", "Si", "Si", "Si", "Zr", "Zr", "Si", "Si", "Si", "Si", "Si", "Si", "Si", "Si", "Si", "Zr", "Zr", "Zr", "Zr", "Zr", "Zr", "Zr", "Zr", "Ga", "Ga", "Ga", "Ga", "Ga", "Ga", "Ga", "Ga", "Zr", "Zr", "Zr", "Zr", "Zr", "Zr", "Zr", "Zr", "Ga", "Ga", "Ga", "Ga", "Ga", "Ga", "Ga", "Ga", "Zr", "Zr", "Zr", "Zr", "Zr", "Zr", "Zr", "Zr", "Ga", "Ga", "Ga", "Ga"], "cartesian_positions_angstrom": [[-4.143, 0.565, -14.873], [-1.25, 3.305, -14.869], [-9.921, 0.584, -14.827], [-7.03, 3.274, -14.786], [-7.027, 0.559, -14.326], [-9.919, 3.298, -14.209], [-1.283, 0.594, -14.256], [-4.118, 3.3, -14.155], [-4.176, 0.666, -12.103], [-1.279, 3.224, -12.078], [-9.775, 0.57, -11.947], [-7.046, 3.183, -11.812], [-6.956, 0.48, -11.781], [-9.999, 3.29, -11.509], [-1.25, 0.539, -11.566], [-4.074, 3.402, -11.365], [-11.439, 4.681, -10.105], [-2.648, 1.876, -9.957], [-8.659, 1.986, -9.858], [-6.056, 1.399, -9.683], [-7.838, 5.159, -9.714], [-4.115, 5.419, -9.575], [-11.465, 1.973, -9.509], [-5.78, 2.715, -7.716], [0.018, 4.177, -7.802], [-1.97, 2.715, -7.741], [-7.703, 4.083, -7.64], [-3.873, 4.106, -7.676], [-9.575, 2.703, -7.663], [-1.942, 1.368, -5.793], [-9.615, 1.344, -5.761], [-5.769, 1.383, -5.776], [-0.017, -0.0, -5.796], [-7.681, 0.021, -5.749], [-3.861, 0.013, -5.755], [0.0, 4.08, -3.846], [-7.693, 4.08, -3.846], [-3.846, 4.08, -3.846], [-9.616, 2.72, -3.846], [-5.77, 2.72, -3.846], [-1.923, 2.72, -3.846], [-9.616, 1.36, -1.923], [-5.77, 1.36, -1.923], [-1.923, 1.36, -1.923], [-7.693, 0.0, -1.923], [-3.846, 0.0, -1.923], [0.0, 0.0, -1.923], [-7.693, 4.08, 0.0], [-3.846, 4.08, 0.0], [0.0, 4.08, 0.0], [-5.77, 2.72, 0.0], [-1.923, 2.72, 0.0], [-9.616, 2.72, 0.0], [-5.77, 1.36, 1.923], [-1.923, 1.36, 1.923], [-9.616, 1.36, 1.923], [-3.846, 0.0, 1.923], [0.0, 0.0, 1.923], [-7.693, 0.0, 1.923], [-3.846, 4.08, 3.846], [0.0, 4.08, 3.846], [-7.693, 4.08, 3.846], [-1.923, 2.72, 3.846], [-9.616, 2.72, 3.846], [-5.77, 2.72, 3.846], [-1.944, 1.358, 5.792], [-9.673, 1.354, 5.795], [-5.782, 1.356, 5.721], [-0.026, -0.004, 5.762], [-7.728, 0.034, 5.751], [-3.863, -0.017, 5.787], [-5.695, 2.632, 7.666], [-3.835, 4.05, 7.72], [-9.73, 2.617, 7.79], [0.036, 4.117, 7.702], [-1.897, 2.622, 7.808], [-7.314, 4.438, 7.803], [-6.07, 0.686, 8.987], [-1.946, 4.862, 9.538], [-7.756, 2.547, 9.651], [-4.576, 4.781, 10.122], [-10.762, 4.958, 9.915], [-10.471, 2.145, 10.079], [-1.979, 2.127, 10.133], [-8.384, 5.299, 9.804], [-6.093, 3.59, 11.62], [-3.341, 0.886, 11.628], [-0.44, 3.582, 11.568], [-8.982, 1.147, 11.778], [-0.358, 0.869, 12.037], [-9.103, 3.836, 12.077], [-3.188, 3.608, 12.156], [-6.201, 0.908, 12.025], [-6.146, 3.682, 14.321], [-3.279, 0.893, 14.333], [-0.382, 3.647, 14.292], [-9.044, 0.975, 14.385], [-0.396, 0.931, 14.935], [-9.037, 3.683, 14.942], [-6.156, 0.96, 14.892], [-3.266, 3.633, 14.953], [-7.593, 5.039, 16.575], [-4.723, 2.288, 16.571], [-1.817, 5.006, 16.576], [-10.503, 2.324, 16.572], [-10.481, 5.04, 17.183], [-7.602, 2.318, 17.176], [-4.716, 5.011, 17.166], [-1.842, 2.287, 17.177], [-7.611, 5.028, 19.381], [-4.727, 2.302, 19.378], [-1.843, 5.024, 19.382], [-10.495, 2.3, 19.384], [-10.499, 5.021, 20.002], [-7.612, 2.309, 20.0], [-4.728, 5.023, 20.001], [-1.845, 2.303, 20.003], [-9.054, 3.668, 21.633], [-6.171, 0.949, 21.63], [-3.284, 3.667, 21.639], [-0.404, 0.938, 21.634], [-9.059, 0.951, 22.251], [-6.168, 3.669, 22.259], [-3.288, 0.948, 22.26], [-0.398, 3.654, 22.258], [-0.41, 0.928, 24.456], [-9.059, 3.675, 24.454], [-6.171, 0.958, 24.45], [-3.292, 3.664, 24.471], [-0.392, 3.63, 25.061], [-9.069, 0.965, 25.058], [-6.167, 3.68, 25.069], [-3.3, 0.955, 25.07]]}}, {"contact_face": "(001)", "contact_strains_percent": [-0.7, -6.4], "area_angstrom2": 83.7, "formula": "Ga24Si98Zr40", "electron_barrier_eV": 0.27, "hole_barrier_eV": 0.85, "interface_energy_J_per_m2": -0.02, "depth_of_the_deepest_atom_whose_bonding_differs_from_the_bulks_angstrom": 4.0, "k_mesh": [6, 2, 1], "largest_force_eV_per_angstrom": 0.066, "relaxation_settled": true, "thickest_mixed_layer_angstrom": 2.4, "contact_atoms": 64, "contact_atoms_over_3.6_angstrom_from_the_semiconductors": 36, "structure_from_the_learned_potential": {"lattice_angstrom": [[0.0, 5.44, 0.0], [-15.386, 0.0, 0.0], [-6.752, 1.951, 36.756]], "species": ["Ga", "Ga", "Ga", "Ga", "Ga", "Ga", "Zr", "Zr", "Zr", "Zr", "Zr", "Zr", "Zr", "Zr", "Zr", "Zr", "Zr", "Zr", "Si", "Si", "Si", "Si", "Si", "Si", "Si", "Si", "Si", "Si", "Si", "Si", "Zr", "Zr", "Si", "Si", "Si", "Si", "Si", "Si", "Si", "Si", "Si", "Si", "Si", "Si", "Si", "Si", "Si", "Si", "Si", "Si", "Si", "Si", "Si", "Si", "Si", "Si", "Si", "Si", "Si", "Si", "Si", "Si", "Si", "Si", "Si", "Si", "Si", "Si", "Si", "Si", "Si", "Si", "Si", "Si", "Si", "Si", "Si", "Si", "Si", "Si", "Si", "Si", "Si", "Si", "Si", "Si", "Si", "Si", "Si", "Si", "Si", "Si", "Si", "Si", "Si", "Si", "Si", "Si", "Si", "Si", "Si", "Si", "Si", "Si", "Si", "Zr", "Zr", "Si", "Si", "Si", "Si", "Si", "Si", "Si", "Si", "Si", "Si", "Si", "Si", "Si", "Zr", "Zr", "Zr", "Zr", "Zr", "Zr", "Zr", "Zr", "Zr", "Zr", "Zr", "Zr", "Ga", "Ga", "Ga", "Ga", "Ga", "Ga", "Ga", "Ga", "Ga", "Ga", "Ga", "Ga", "Zr", "Zr", "Zr", "Zr", "Zr", "Zr", "Zr", "Zr", "Zr", "Zr", "Zr", "Zr", "Ga", "Ga", "Ga", "Ga", "Ga", "Ga"], "cartesian_positions_angstrom": [[-9.664, 1.088, -14.944], [-1.979, 3.8, -14.904], [-12.24, 3.799, -14.888], [-7.096, 3.824, -14.912], [-14.785, 1.055, -14.868], [-4.556, 1.103, -14.88], [-1.981, 1.073, -14.167], [-9.67, 3.811, -14.153], [-14.794, 3.773, -14.08], [-4.547, 3.825, -14.079], [-12.226, 1.073, -14.098], [-7.108, 1.116, -14.092], [-9.657, 1.058, -12.143], [-1.974, 3.845, -12.092], [-7.085, 3.849, -12.06], [-12.194, 3.799, -12.015], [-14.807, 1.016, -11.965], [-4.52, 1.084, -11.949], [-1.965, 1.21, -11.464], [-9.624, 3.696, -11.4], [-4.465, 3.804, -11.296], [-14.852, 3.738, -11.317], [-12.15, 1.083, -11.346], [-7.192, 1.086, -11.313], [-13.488, 2.388, -9.95], [-5.906, 2.522, -9.947], [-10.77, 5.098, -9.857], [-3.177, 5.241, -9.799], [-0.758, 5.187, -9.823], [-8.709, 0.826, -9.347], [-13.462, -0.307, -9.245], [-5.881, -0.172, -9.216], [-1.941, 2.447, -7.929], [-9.475, 2.557, -7.794], [-7.856, 4.245, -7.695], [-3.721, 4.037, -7.679], [-11.417, 3.984, -7.697], [-0.156, 4.0, -7.667], [-13.479, 2.725, -7.645], [-5.802, 2.841, -7.636], [-13.46, 1.284, -5.777], [-9.606, 1.39, -5.758], [-5.765, 1.346, -5.788], [-1.925, 1.414, -5.806], [-11.478, -0.033, -5.798], [-7.72, 0.029, -5.719], [-3.805, 0.004, -5.777], [-0.054, -0.016, -5.777], [-11.539, 4.08, -3.846], [-7.693, 4.08, -3.846], [-3.846, 4.08, -3.846], [0.0, 4.08, -3.846], [-9.616, 2.72, -3.846], [-5.77, 2.72, -3.846], [-1.923, 2.72, -3.846], [-13.462, 2.72, -3.846], [-9.616, 1.36, -1.923], [-5.77, 1.36, -1.923], [-1.923, 1.36, -1.923], [-13.462, 1.36, -1.923], [-7.693, 0.0, -1.923], [-3.846, 0.0, -1.923], [0.0, 0.0, -1.923], [-11.539, 0.0, -1.923], [-7.693, 4.08, 0.0], [-3.846, 4.08, 0.0], [0.0, 4.08, 0.0], [-11.539, 4.08, 0.0], [-5.77, 2.72, 0.0], [-1.923, 2.72, 0.0], [-13.462, 2.72, 0.0], [-9.616, 2.72, 0.0], [-5.77, 1.36, 1.923], [-1.923, 1.36, 1.923], [-13.462, 1.36, 1.923], [-9.616, 1.36, 1.923], [-3.846, 0.0, 1.923], [0.0, 0.0, 1.923], [-11.539, 0.0, 1.923], [-7.693, 0.0, 1.923], [-3.846, 4.08, 3.846], [0.0, 4.08, 3.846], [-11.539, 4.08, 3.846], [-7.693, 4.08, 3.846], [-1.923, 2.72, 3.846], [-13.462, 2.72, 3.846], [-9.616, 2.72, 3.846], [-5.77, 2.72, 3.846], [-1.99, 1.417, 5.822], [-13.47, 1.306, 5.706], [-9.611, 1.362, 5.787], [-5.732, 1.35, 5.735], [-0.055, 0.046, 5.759], [-11.531, 0.01, 5.769], [-7.665, 0.016, 5.79], [-3.851, -0.026, 5.777], [-7.57, 4.019, 7.695], [-9.602, 2.788, 7.677], [-2.037, 2.82, 7.76], [-13.467, 2.679, 7.566], [-0.013, 4.11, 7.67], [-5.594, 2.571, 7.717], [-11.609, 4.078, 7.674], [-3.96, 4.248, 7.828], [-12.391, -0.659, 9.822], [-7.462, 1.495, 9.353], [0.024, 1.753, 9.337], [-4.651, 0.524, 9.432], [-10.15, 1.793, 9.853], [-12.613, 1.841, 9.77], [-2.61, 1.72, 9.955], [-7.308, 4.232, 10.054], [-9.862, 4.807, 9.914], [0.149, 4.477, 9.977], [-6.063, 0.284, 11.441], [-1.146, 0.335, 11.451], [-13.935, 3.055, 11.449], [-3.686, 3.135, 11.517], [-8.727, 2.906, 11.505], [-11.197, 0.456, 11.717], [-8.619, 0.215, 12.225], [-13.843, 0.372, 12.01], [-6.184, 2.964, 12.218], [-11.32, 3.173, 11.97], [-1.117, 3.061, 12.1], [-3.624, 0.331, 12.265], [-6.153, 0.254, 14.239], [-1.047, 0.334, 14.202], [-13.867, 3.07, 14.163], [-8.718, 3.006, 14.227], [-3.605, 3.02, 14.278], [-11.282, 0.315, 14.305], [-8.717, 0.287, 15.048], [-13.864, 0.342, 14.946], [-6.172, 2.986, 15.056], [-1.025, 3.056, 14.98], [-11.298, 3.034, 14.962], [-3.597, 0.308, 15.062], [-12.581, 4.402, 16.575], [-10.008, 1.687, 16.614], [-2.309, 4.382, 16.624], [0.251, 1.689, 16.576], [-7.446, 4.362, 16.647], [-4.887, 1.644, 16.658], [-12.577, 1.686, 17.385], [-10.023, 4.397, 17.408], [-2.309, 1.672, 17.402], [0.255, 4.412, 17.381], [-7.451, 1.646, 17.431], [-4.876, 4.365, 17.432], [0.252, 1.685, 19.434], [-12.573, 4.411, 19.441], [-4.88, 1.652, 19.486], [-2.314, 4.391, 19.461], [-10.011, 1.683, 19.47], [-7.447, 4.373, 19.487], [0.257, 4.408, 20.234], [-12.574, 1.695, 20.25], [-4.878, 4.372, 20.276], [-2.315, 1.665, 20.246], [-10.022, 4.403, 20.257], [-7.438, 1.657, 20.265]]}, "structure_relaxed_in_r2scan": {"lattice_angstrom": [[0.0, 5.44, 0.0], [-15.386, 0.0, 0.0], [-6.705, 2.045, 36.73]], "species": ["Ga", "Ga", "Ga", "Ga", "Ga", "Ga", "Zr", "Zr", "Zr", "Zr", "Zr", "Zr", "Zr", "Zr", "Zr", "Zr", "Zr", "Zr", "Si", "Si", "Si", "Si", "Si", "Si", "Si", "Si", "Si", "Si", "Si", "Si", "Zr", "Zr", "Si", "Si", "Si", "Si", "Si", "Si", "Si", "Si", "Si", "Si", "Si", "Si", "Si", "Si", "Si", "Si", "Si", "Si", "Si", "Si", "Si", "Si", "Si", "Si", "Si", "Si", "Si", "Si", "Si", "Si", "Si", "Si", "Si", "Si", "Si", "Si", "Si", "Si", "Si", "Si", "Si", "Si", "Si", "Si", "Si", "Si", "Si", "Si", "Si", "Si", "Si", "Si", "Si", "Si", "Si", "Si", "Si", "Si", "Si", "Si", "Si", "Si", "Si", "Si", "Si", "Si", "Si", "Si", "Si", "Si", "Si", "Si", "Si", "Zr", "Zr", "Si", "Si", "Si", "Si", "Si", "Si", "Si", "Si", "Si", "Si", "Si", "Si", "Si", "Zr", "Zr", "Zr", "Zr", "Zr", "Zr", "Zr", "Zr", "Zr", "Zr", "Zr", "Zr", "Ga", "Ga", "Ga", "Ga", "Ga", "Ga", "Ga", "Ga", "Ga", "Ga", "Ga", "Ga", "Zr", "Zr", "Zr", "Zr", "Zr", "Zr", "Zr", "Zr", "Zr", "Zr", "Zr", "Zr", "Ga", "Ga", "Ga", "Ga", "Ga", "Ga"], "cartesian_positions_angstrom": [[-9.683, 1.03, -14.918], [-1.988, 3.717, -14.92], [-12.25, 3.719, -14.878], [-7.101, 3.755, -14.898], [-14.798, 0.99, -14.874], [-4.583, 1.041, -14.878], [-1.999, 0.991, -14.213], [-9.675, 3.754, -14.174], [-14.812, 3.717, -14.109], [-4.546, 3.767, -14.103], [-12.245, 0.98, -14.099], [-7.131, 1.027, -14.069], [-9.67, 0.983, -12.116], [-1.979, 3.725, -12.112], [-7.077, 3.793, -12.045], [-12.223, 3.726, -12.012], [-14.812, 0.916, -11.989], [-4.546, 0.985, -11.96], [-1.98, 1.086, -11.492], [-9.631, 3.618, -11.403], [-4.465, 3.706, -11.329], [-14.861, 3.643, -11.338], [-12.178, 0.986, -11.339], [-7.192, 1.008, -11.299], [-13.503, 2.298, -9.943], [-5.895, 2.433, -9.934], [-10.77, 5.014, -9.878], [-3.166, 5.121, -9.856], [-0.778, 5.087, -9.87], [-8.746, 0.744, -9.323], [-13.502, -0.397, -9.247], [-5.861, -0.26, -9.218], [-1.956, 2.502, -7.905], [-9.494, 2.527, -7.803], [-7.884, 4.219, -7.717], [-3.723, 4.059, -7.646], [-11.4, 4.006, -7.723], [-0.167, 4.01, -7.637], [-13.499, 2.727, -7.658], [-5.785, 2.836, -7.636], [-13.443, 1.302, -5.771], [-9.599, 1.39, -5.753], [-5.769, 1.355, -5.778], [-1.924, 1.429, -5.801], [-11.47, -0.028, -5.806], [-7.718, 0.018, -5.741], [-3.807, 0.028, -5.771], [-0.043, 0.01, -5.78], [-11.539, 4.08, -3.846], [-7.693, 4.08, -3.846], [-3.846, 4.08, -3.846], [0.0, 4.08, -3.846], [-9.616, 2.72, -3.846], [-5.77, 2.72, -3.846], [-1.923, 2.72, -3.846], [-13.462, 2.72, -3.846], [-9.616, 1.36, -1.923], [-5.77, 1.36, -1.923], [-1.923, 1.36, -1.923], [-13.462, 1.36, -1.923], [-7.693, 0.0, -1.923], [-3.846, 0.0, -1.923], [0.0, 0.0, -1.923], [-11.539, 0.0, -1.923], [-7.693, 4.08, 0.0], [-3.846, 4.08, 0.0], [0.0, 4.08, 0.0], [-11.539, 4.08, 0.0], [-5.77, 2.72, 0.0], [-1.923, 2.72, 0.0], [-13.462, 2.72, 0.0], [-9.616, 2.72, 0.0], [-5.77, 1.36, 1.923], [-1.923, 1.36, 1.923], [-13.462, 1.36, 1.923], [-9.616, 1.36, 1.923], [-3.846, 0.0, 1.923], [0.0, 0.0, 1.923], [-11.539, 0.0, 1.923], [-7.693, 0.0, 1.923], [-3.846, 4.08, 3.846], [0.0, 4.08, 3.846], [-11.539, 4.08, 3.846], [-7.693, 4.08, 3.846], [-1.923, 2.72, 3.846], [-13.462, 2.72, 3.846], [-9.616, 2.72, 3.846], [-5.77, 2.72, 3.846], [-2.012, 1.407, 5.83], [-13.504, 1.278, 5.682], [-9.632, 1.373, 5.807], [-5.759, 1.355, 5.749], [-0.088, 0.012, 5.769], [-11.552, 0.015, 5.751], [-7.695, 0.008, 5.801], [-3.879, -0.029, 5.777], [-7.686, 4.064, 7.758], [-9.692, 2.817, 7.686], [-2.091, 2.79, 7.791], [-13.482, 2.639, 7.536], [-0.015, 4.122, 7.719], [-5.637, 2.594, 7.73], [-11.698, 4.089, 7.636], [-3.986, 4.257, 7.836], [-12.266, -0.518, 9.799], [-7.456, 1.492, 9.35], [0.042, 1.898, 9.359], [-4.61, 0.58, 9.414], [-10.174, 1.832, 9.877], [-12.609, 1.882, 9.764], [-2.62, 1.793, 9.98], [-7.176, 4.202, 10.067], [-9.786, 4.88, 9.919], [0.172, 4.567, 9.993], [-6.012, 0.344, 11.441], [-1.076, 0.441, 11.459], [-13.872, 3.131, 11.421], [-3.636, 3.183, 11.558], [-8.659, 2.936, 11.489], [-11.122, 0.5, 11.792], [-8.546, 0.238, 12.221], [-13.773, 0.436, 12.007], [-6.13, 2.997, 12.258], [-11.262, 3.196, 12.005], [-1.046, 3.138, 12.099], [-3.564, 0.383, 12.266], [-6.093, 0.3, 14.231], [-0.997, 0.408, 14.208], [-13.806, 3.098, 14.165], [-8.685, 3.038, 14.237], [-3.562, 3.062, 14.32], [-11.238, 0.337, 14.367], [-8.657, 0.326, 15.055], [-13.829, 0.37, 14.96], [-6.136, 3.027, 15.074], [-0.97, 3.114, 14.986], [-11.255, 3.06, 14.984], [-3.547, 0.346, 15.064], [-12.549, 4.418, 16.583], [-9.958, 1.723, 16.618], [-2.261, 4.426, 16.626], [0.289, 1.728, 16.584], [-7.402, 4.407, 16.658], [-4.845, 1.676, 16.66], [-12.537, 1.699, 17.375], [-9.983, 4.44, 17.384], [-2.268, 1.709, 17.391], [0.293, 4.448, 17.385], [-7.404, 1.69, 17.427], [-4.832, 4.395, 17.407], [0.285, 1.702, 19.434], [-12.54, 4.444, 19.424], [-4.84, 1.677, 19.47], [-2.272, 4.418, 19.468], [-9.976, 1.707, 19.467], [-7.412, 4.398, 19.492], [0.3, 4.424, 20.232], [-12.542, 1.724, 20.223], [-4.838, 4.394, 20.253], [-2.279, 1.689, 20.235], [-9.997, 4.421, 20.232], [-7.399, 1.682, 20.236]]}}, {"contact_face": "(001)", "contact_strains_percent": [-0.7, -6.4], "area_angstrom2": 83.7, "formula": "Ga36Si109Zr47", "electron_barrier_eV": 0.21, "hole_barrier_eV": 0.91, "interface_energy_J_per_m2": 0.23, "depth_of_the_deepest_atom_whose_bonding_differs_from_the_bulks_angstrom": 3.8, "k_mesh": [4, 4, 1], "largest_force_eV_per_angstrom": 0.104, "relaxation_settled": true, "thickest_mixed_layer_angstrom": 2.6, "contact_atoms": 83, "contact_atoms_over_3.6_angstrom_from_the_semiconductors": 54, "structure_from_the_learned_potential": {"lattice_angstrom": [[7.693, 0.0, 0.0], [0.0, 10.879, 0.0], [0.834, -3.684, 43.645]], "species": ["Ga", "Ga", "Ga", "Ga", "Ga", "Ga", "Zr", "Zr", "Zr", "Zr", "Zr", "Zr", "Zr", "Zr", "Zr", "Zr", "Zr", "Zr", "Si", "Si", "Si", "Si", "Si", "Si", "Si", "Si", "Si", "Si", "Si", "Si", "Si", "Si", "Si", "Si", "Si", "Si", "Si", "Si", "Si", "Si", "Si", "Si", "Si", "Si", "Si", "Si", "Si", "Si", "Si", "Si", "Si", "Si", "Si", "Si", "Si", "Si", "Si", "Si", "Si", "Si", "Si", "Si", "Si", "Si", "Si", "Si", "Si", "Si", "Si", "Si", "Si", "Si", "Si", "Si", "Si", "Si", "Si", "Si", "Si", "Si", "Si", "Si", "Si", "Si", "Si", "Si", "Si", "Si", "Si", "Si", "Si", "Si", "Si", "Si", "Si", "Si", "Si", "Si", "Si", "Si", "Si", "Si", "Si", "Si", "Si", "Si", "Si", "Si", "Si", "Si", "Si", "Si", "Si", "Si", "Si", "Si", "Si", "Si", "Si", "Si", "Zr", "Si", "Si", "Si", "Zr", "Si", "Zr", "Zr", "Zr", "Si", "Si", "Si", "Zr", "Zr", "Zr", "Zr", "Zr", "Zr", "Ga", "Ga", "Ga", "Ga", "Ga", "Ga", "Ga", "Ga", "Ga", "Ga", "Ga", "Ga", "Zr", "Zr", "Zr", "Zr", "Zr", "Zr", "Zr", "Zr", "Zr", "Zr", "Zr", "Zr", "Ga", "Ga", "Ga", "Ga", "Ga", "Ga", "Ga", "Ga", "Ga", "Ga", "Ga", "Ga", "Zr", "Zr", "Zr", "Zr", "Zr", "Zr", "Zr", "Zr", "Zr", "Zr", "Zr", "Zr", "Ga", "Ga", "Ga", "Ga", "Ga", "Ga"], "cartesian_positions_angstrom": [[4.841, 2.484, -16.876], [0.995, 2.484, -16.876], [4.833, 9.792, -16.874], [0.986, 9.792, -16.874], [0.991, 6.139, -16.842], [4.837, 6.139, -16.842], [6.752, 7.971, -16.138], [2.905, 7.971, -16.138], [6.77, 4.308, -16.141], [2.923, 4.308, -16.141], [6.76, 0.699, -16.006], [2.913, 0.699, -16.006], [4.834, 2.493, -14.027], [0.988, 2.493, -14.027], [4.841, 9.788, -14.022], [0.994, 9.788, -14.022], [0.991, 6.137, -13.919], [4.838, 6.137, -13.919], [6.777, 7.924, -13.496], [2.93, 7.924, -13.496], [2.9, 4.352, -13.498], [6.747, 4.352, -13.498], [6.759, 0.704, -13.177], [2.913, 0.704, -13.177], [3.539, 9.697, -11.554], [7.385, 9.697, -11.554], [1.651, 8.239, -11.542], [5.497, 8.239, -11.542], [6.111, 2.569, -11.538], [2.264, 2.569, -11.538], [4.153, 4.02, -11.533], [0.306, 4.02, -11.533], [1.92, 6.811, -9.674], [5.766, 6.811, -9.673], [3.879, 5.449, -9.669], [0.032, 5.448, -9.668], [3.843, 0.024, -9.549], [7.69, 0.024, -9.55], [5.783, 1.35, -9.549], [1.936, 1.35, -9.549], [1.949, 8.138, -7.708], [5.795, 8.139, -7.707], [3.835, 4.111, -7.708], [7.681, 4.11, -7.708], [3.872, 9.493, -7.68], [5.758, 2.755, -7.678], [1.912, 2.755, -7.678], [0.025, 9.493, -7.68], [5.774, 6.796, -5.77], [5.774, 1.365, -5.771], [1.928, 6.797, -5.77], [1.926, 1.365, -5.771], [0.005, -0.001, -5.771], [0.002, 5.447, -5.768], [3.852, -0.0, -5.771], [3.848, 5.448, -5.768], [0.0, 9.519, -3.846], [0.0, 4.08, -3.846], [3.846, 9.519, -3.846], [3.846, 4.08, -3.846], [1.923, 2.72, -3.846], [1.923, 8.159, -3.846], [5.77, 2.72, -3.846], [5.77, 8.159, -3.846], [1.923, 1.36, -1.923], [1.923, 6.8, -1.923], [5.77, 1.36, -1.923], [5.77, 6.8, -1.923], [3.846, 5.44, -1.923], [3.846, 0.0, -1.923], [0.0, 5.44, -1.923], [0.0, 0.0, -1.923], [3.846, 4.08, 0.0], [3.846, 9.519, 0.0], [0.0, 4.08, 0.0], [0.0, 9.519, 0.0], [5.77, 8.159, 0.0], [5.77, 2.72, 0.0], [1.923, 8.159, 0.0], [1.923, 2.72, 0.0], [5.77, 6.8, 1.923], [5.77, 1.36, 1.923], [1.923, 6.8, 1.923], [1.923, 1.36, 1.923], [0.0, 0.0, 1.923], [0.0, 5.44, 1.923], [3.846, 0.0, 1.923], [3.846, 5.44, 1.923], [0.0, 9.519, 3.846], [0.0, 4.08, 3.846], [3.846, 9.519, 3.846], [3.846, 4.08, 3.846], [1.923, 2.72, 3.846], [1.923, 8.159, 3.846], [5.77, 2.72, 3.846], [5.77, 8.159, 3.846], [1.918, 1.354, 5.772], [1.918, 6.796, 5.796], [5.776, 1.353, 5.765], [5.762, 6.805, 5.791], [3.847, 5.463, 5.74], [3.846, 0.001, 5.761], [-0.01, 5.453, 5.748], [0.001, -0.008, 5.767], [3.823, 9.44, 7.608], [7.672, 9.482, 7.652], [1.94, 2.788, 7.651], [5.716, 2.764, 7.662], [7.678, 4.158, 7.707], [3.836, 4.205, 7.701], [5.765, 8.124, 7.75], [1.899, 8.119, 7.752], [5.518, 1.253, 9.472], [7.586, 10.802, 9.569], [3.733, 10.599, 9.601], [2.598, 1.744, 9.645], [3.949, 5.524, 9.673], [0.09, 5.452, 9.713], [6.131, 7.13, 9.89], [2.165, 7.109, 9.904], [0.02, 2.685, 10.021], [3.78, 3.457, 10.819], [7.564, 8.847, 11.025], [3.692, 8.761, 11.154], [1.753, 10.758, 11.65], [5.68, 2.434, 11.69], [5.796, 5.09, 11.696], [5.66, 10.672, 11.728], [1.842, 5.128, 11.741], [1.875, 2.493, 11.827], [5.668, 7.81, 12.543], [1.771, 7.839, 12.552], [7.574, 2.449, 13.639], [3.79, 2.45, 13.645], [7.581, 9.516, 13.888], [3.726, 9.523, 13.902], [3.756, 6.227, 13.958], [7.608, 6.234, 13.988], [1.814, 0.581, 14.531], [1.829, 4.297, 14.552], [5.676, 0.559, 14.56], [5.687, 4.315, 14.551], [5.664, 7.902, 15.015], [1.829, 7.906, 15.02], [3.744, 0.622, 16.148], [3.75, 7.892, 16.509], [3.754, 4.245, 16.169], [7.599, 0.625, 16.157], [7.593, 7.896, 16.505], [7.602, 4.238, 16.177], [1.829, 2.435, 16.989], [1.826, 9.775, 17.123], [1.827, 6.001, 17.099], [5.673, 2.433, 16.984], [5.672, 9.775, 17.123], [5.676, 5.998, 17.098], [3.75, 0.648, 19.096], [3.75, 7.891, 19.234], [3.751, 4.246, 19.097], [7.596, 0.649, 19.1], [7.597, 7.891, 19.233], [7.597, 4.245, 19.101], [1.828, 2.449, 19.864], [1.827, 9.72, 19.92], [1.828, 6.061, 19.908], [5.673, 2.448, 19.862], [5.674, 9.72, 19.92], [5.675, 6.061, 19.908], [1.826, 0.651, 21.553], [1.826, 7.889, 21.558], [1.826, 4.251, 21.547], [5.672, 0.652, 21.552], [5.673, 7.889, 21.558], [5.672, 4.251, 21.546], [3.75, 2.451, 22.299], [3.75, 9.708, 22.305], [3.75, 6.07, 22.303], [7.596, 2.451, 22.298], [7.596, 9.708, 22.304], [7.596, 6.07, 22.303], [1.825, 4.269, 24.383], [1.824, 0.634, 24.385], [1.824, 7.89, 24.36], [5.671, 4.269, 24.383], [5.671, 0.634, 24.385], [5.671, 7.89, 24.36], [7.594, 2.453, 25.163], [7.596, 9.684, 25.169], [7.593, 6.098, 25.17], [3.748, 2.453, 25.163], [3.749, 9.683, 25.169], [3.747, 6.098, 25.17]]}, "structure_relaxed_in_r2scan": {"lattice_angstrom": [[7.693, 0.0, 0.0], [0.0, 10.879, 0.0], [0.827, -3.706, 43.591]], "species": ["Ga", "Ga", "Ga", "Ga", "Ga", "Ga", "Zr", "Zr", "Zr", "Zr", "Zr", "Zr", "Zr", "Zr", "Zr", "Zr", "Zr", "Zr", "Si", "Si", "Si", "Si", "Si", "Si", "Si", "Si", "Si", "Si", "Si", "Si", "Si", "Si", "Si", "Si", "Si", "Si", "Si", "Si", "Si", "Si", "Si", "Si", "Si", "Si", "Si", "Si", "Si", "Si", "Si", "Si", "Si", "Si", "Si", "Si", "Si", "Si", "Si", "Si", "Si", "Si", "Si", "Si", "Si", "Si", "Si", "Si", "Si", "Si", "Si", "Si", "Si", "Si", "Si", "Si", "Si", "Si", "Si", "Si", "Si", "Si", "Si", "Si", "Si", "Si", "Si", "Si", "Si", "Si", "Si", "Si", "Si", "Si", "Si", "Si", "Si", "Si", "Si", "Si", "Si", "Si", "Si", "Si", "Si", "Si", "Si", "Si", "Si", "Si", "Si", "Si", "Si", "Si", "Si", "Si", "Si", "Si", "Si", "Si", "Si", "Si", "Zr", "Si", "Si", "Si", "Zr", "Si", "Zr", "Zr", "Zr", "Si", "Si", "Si", "Zr", "Zr", "Zr", "Zr", "Zr", "Zr", "Ga", "Ga", "Ga", "Ga", "Ga", "Ga", "Ga", "Ga", "Ga", "Ga", "Ga", "Ga", "Zr", "Zr", "Zr", "Zr", "Zr", "Zr", "Zr", "Zr", "Zr", "Zr", "Zr", "Zr", "Ga", "Ga", "Ga", "Ga", "Ga", "Ga", "Ga", "Ga", "Ga", "Ga", "Ga", "Ga", "Zr", "Zr", "Zr", "Zr", "Zr", "Zr", "Zr", "Zr", "Zr", "Zr", "Zr", "Zr", "Ga", "Ga", "Ga", "Ga", "Ga", "Ga"], "cartesian_positions_angstrom": [[4.849, 2.474, -16.851], [1.003, 2.474, -16.851], [4.838, 9.822, -16.846], [0.991, 9.822, -16.846], [0.998, 6.151, -16.84], [4.844, 6.151, -16.84], [6.758, 7.978, -16.172], [2.912, 7.978, -16.172], [6.777, 4.32, -16.177], [2.93, 4.32, -16.176], [6.766, 0.708, -15.933], [2.92, 0.708, -15.933], [4.832, 2.518, -14.022], [0.985, 2.518, -14.021], [4.856, 9.787, -14.007], [1.011, 9.787, -14.006], [1.003, 6.15, -13.965], [4.85, 6.15, -13.966], [6.791, 7.92, -13.515], [2.945, 7.92, -13.515], [2.903, 4.371, -13.511], [6.749, 4.371, -13.511], [6.765, 0.718, -13.147], [2.919, 0.718, -13.147], [3.498, 9.739, -11.576], [7.346, 9.738, -11.576], [1.654, 8.265, -11.555], [5.5, 8.265, -11.556], [6.116, 2.508, -11.539], [2.269, 2.508, -11.539], [4.118, 3.951, -11.525], [0.272, 3.952, -11.524], [1.913, 6.816, -9.692], [5.76, 6.817, -9.692], [3.884, 5.435, -9.69], [0.037, 5.435, -9.69], [3.824, 0.004, -9.541], [7.671, 0.004, -9.541], [5.763, 1.338, -9.535], [1.916, 1.338, -9.535], [1.946, 8.125, -7.71], [5.792, 8.125, -7.71], [3.828, 4.115, -7.714], [7.675, 4.115, -7.713], [3.866, 9.477, -7.68], [5.751, 2.759, -7.682], [1.905, 2.759, -7.681], [0.02, 9.477, -7.68], [5.771, 6.793, -5.77], [5.77, 1.367, -5.776], [1.925, 6.793, -5.77], [1.924, 1.366, -5.776], [0.004, -0.006, -5.777], [-0.002, 5.444, -5.77], [3.851, -0.005, -5.776], [3.845, 5.443, -5.77], [0.0, 9.519, -3.846], [0.0, 4.08, -3.846], [3.846, 9.519, -3.846], [3.846, 4.08, -3.846], [1.923, 2.72, -3.846], [1.923, 8.159, -3.846], [5.77, 2.72, -3.846], [5.77, 8.159, -3.846], [1.923, 1.36, -1.923], [1.923, 6.8, -1.923], [5.77, 1.36, -1.923], [5.77, 6.8, -1.923], [3.846, 5.44, -1.923], [3.846, 0.0, -1.923], [0.0, 5.44, -1.923], [0.0, 0.0, -1.923], [3.846, 4.08, 0.0], [3.846, 9.519, 0.0], [0.0, 4.08, 0.0], [0.0, 9.519, 0.0], [5.77, 8.159, 0.0], [5.77, 2.72, 0.0], [1.923, 8.159, 0.0], [1.923, 2.72, 0.0], [5.77, 6.8, 1.923], [5.77, 1.36, 1.923], [1.923, 6.8, 1.923], [1.923, 1.36, 1.923], [0.0, 0.0, 1.923], [0.0, 5.44, 1.923], [3.846, 0.0, 1.923], [3.846, 5.44, 1.923], [0.0, 9.519, 3.846], [0.0, 4.08, 3.846], [3.846, 9.519, 3.846], [3.846, 4.08, 3.846], [1.923, 2.72, 3.846], [1.923, 8.159, 3.846], [5.77, 2.72, 3.846], [5.77, 8.159, 3.846], [1.922, 1.365, 5.782], [1.924, 6.807, 5.808], [5.781, 1.363, 5.769], [5.769, 6.814, 5.803], [3.854, 5.464, 5.752], [3.85, 0.014, 5.755], [-0.003, 5.461, 5.739], [0.008, 0.002, 5.76], [3.832, 9.464, 7.602], [7.681, 9.527, 7.665], [1.94, 2.792, 7.662], [5.718, 2.77, 7.662], [7.676, 4.187, 7.701], [3.839, 4.21, 7.726], [5.782, 8.15, 7.759], [1.906, 8.145, 7.762], [5.509, 1.293, 9.491], [7.598, 10.842, 9.59], [3.74, 10.603, 9.615], [2.619, 1.78, 9.689], [3.958, 5.526, 9.696], [0.079, 5.468, 9.691], [6.172, 7.19, 9.916], [2.232, 7.163, 9.926], [0.025, 2.718, 10.017], [3.766, 3.49, 10.871], [7.568, 8.901, 11.053], [3.682, 8.794, 11.178], [1.767, 10.78, 11.648], [5.685, 2.442, 11.682], [5.834, 5.112, 11.662], [5.632, 10.682, 11.712], [1.823, 5.148, 11.698], [1.856, 2.513, 11.868], [5.637, 7.79, 12.572], [1.775, 7.823, 12.595], [7.558, 2.415, 13.631], [3.805, 2.413, 13.666], [7.57, 9.516, 13.885], [3.715, 9.524, 13.909], [3.749, 6.188, 13.964], [7.603, 6.201, 13.998], [1.809, 0.574, 14.559], [1.824, 4.256, 14.544], [5.669, 0.542, 14.591], [5.687, 4.284, 14.565], [5.658, 7.896, 15.018], [1.82, 7.898, 15.031], [3.739, 0.617, 16.166], [3.745, 7.874, 16.488], [3.745, 4.216, 16.178], [7.594, 0.621, 16.17], [7.587, 7.879, 16.484], [7.598, 4.209, 16.188], [1.825, 2.422, 17.012], [1.822, 9.751, 17.128], [1.823, 5.99, 17.086], [5.665, 2.421, 17.002], [5.664, 9.749, 17.126], [5.669, 5.991, 17.086], [3.747, 0.644, 19.102], [3.748, 7.88, 19.242], [3.749, 4.232, 19.097], [7.593, 0.641, 19.105], [7.592, 7.882, 19.235], [7.593, 4.232, 19.1], [1.824, 2.438, 19.872], [1.825, 9.714, 19.916], [1.823, 6.046, 19.895], [5.671, 2.438, 19.871], [5.67, 9.716, 19.917], [5.67, 6.045, 19.897], [1.825, 0.64, 21.545], [1.824, 7.876, 21.528], [1.822, 4.245, 21.533], [5.67, 0.641, 21.545], [5.671, 7.876, 21.527], [5.672, 4.244, 21.533], [3.747, 2.446, 22.268], [3.749, 9.692, 22.272], [3.746, 6.063, 22.276], [7.594, 2.444, 22.268], [7.595, 9.694, 22.272], [7.593, 6.066, 22.276], [1.823, 4.284, 24.381], [1.827, 0.604, 24.388], [1.824, 7.879, 24.318], [5.668, 4.283, 24.382], [5.673, 0.604, 24.387], [5.671, 7.88, 24.318], [7.594, 2.445, 25.093], [7.597, 9.656, 25.136], [7.591, 6.108, 25.139], [3.748, 2.445, 25.093], [3.75, 9.655, 25.136], [3.745, 6.109, 25.139]]}}], "notes_on_the_results": {"notes": ["the chemical potentials given are in the middle of the range that the two crystals allow; the search could add or remove atoms at those, as if from a reservoir, and the interface energy includes what that gained; had the two crystals been their only source, with pure elements left over, the same cells would give about 1.1 J/m², or less if those elements reacted in turn", "in all of its cells the two crystals have mixed, so the interface isn't abrupt: the barrier there is that of the mixed layer found, and not of the contact's own crystal and face, and the interface energy includes the heat of that reaction, as far as this thin cell and short search let it go"]}, "run_times": ["structure search with the learned potential PET-MAD, 3 runs (133 to 192 atoms): 799 to 1,038 s each on 16 vCPUs (AMD EPYC).", "r²SCAN relaxation in our DFT code, 3 runs (133 to 192 atoms): 121 to 243 s each on 16 vCPUs (AMD EPYC).", "r²SCAN single point in our DFT code (133 atoms): 364 s on 16 vCPUs (AMD EPYC).", "r²SCAN single point in our DFT code (162 atoms): 440 s on 16 vCPUs (Intel Xeon).", "r²SCAN single point in our DFT code (192 atoms): 146 s on 60 vCPUs (AMD EPYC)."]}